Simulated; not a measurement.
{"formula": "TbFeO3", "space_group": "Pnma", "property": "relaxed structure and ground state", "method": {"name": "revPBE+D3", "program": "our DFT code", "in_general": "The crystal is relaxed with density functional theory in our DFT code, a plane-wave PAW code, using revPBE+D3, with spin. That is revPBE, a GGA functional, with the D3(BJ) correction for dispersion forces. DFT starts from a learned potential's guess (PET-MAD or PET-OMat) where that lies near the starting structure, and from the starting structure too where the guess goes far. A few collinear magnetic orders are tried wherever a moment survives, and the relaxation keeps the starting symmetry unless such an order lowers it. All this is at 0 K, for perfectly ordered crystals, without zero-point energy, spin–orbit coupling or a Hubbard U.", "caveats": ["Holding 4f in the core can leave false steps in formation energy against La and Lu, which keep it in the valence. We haven't measured them in revPBE+D3. A frozen 4f shell overstates the lanthanides' contraction. In our r²SCAN tests against measured cells, insulators' volumes were typically 2% too large with Pr or Nd and 1 to 2% too small with Dy to Tm, against 0.5% too large with Y, La or Lu.", "Our PAW files hold the 4f electrons of Tb in the core, as those of a trivalent ion, so its 4f moments and levels are left out unless a method treats that shell by name."]}, "notes": ["Tb is calculated as trivalent, with its 4f electrons held in the core, so their moment and levels are left out. Its PAW file is pslibrary's, regenerated by Quantum ESPRESSO 7.5's atomic code with an added f projector that was set by agreement with VASP.", "Holding 4f in the core can leave false steps in formation energy against La and Lu, which keep it in the valence. We haven't measured them in revPBE+D3. A frozen 4f shell overstates the lanthanides' contraction. In our r²SCAN tests against measured cells, insulators' volumes were typically 2% too large with Pr or Nd and 1 to 2% too small with Dy to Tm, against 0.5% too large with Y, La or Lu."], "structure": {"cell": {"a": 5.649, "b": 7.618, "c": 5.282}, "sites": [["Tb", "4c", 0.0719, 0.25, 0.4798], ["Fe", "4a", 0, 0, 0], ["O", "4c", 0.4631, 0.25, 0.6103], ["O", "8d", 0.1947, 0.5563, 0.6926]], "relaxed_in": "revPBE+D3", "starting_structure": "a measured one from the Crystallography Open Database", "before_relaxation": {"space_group": "Pnma", "cell": {"a": 5.602, "b": 7.635, "c": 5.326}, "sites": [["Tb", "4c", 0.066, 0.25, 0.4815], ["Fe", "4a", 0, 0, 0], ["O", "4c", 0.458, 0.25, 0.61], ["O", "8d", 0.194, 0.553, 0.692]]}}, "values": {"volume_Å3_per_atom": 11.36, "density_g_per_cm3": 7.68, "formation_energy_eV_per_atom": -2.412, "band_gap_eV": 0.64, "least_direct_gap_eV": 0.64, "magnetic_order_without_4f_moments": "antiferromagnetic", "net_spin_moment_without_4f_moments_μB_per_formula_unit": 0.0, "largest_atomic_spin_moment_without_4f_moments_μB": 3.55}, "measured": ["Measured at an unlisted temperature: a = 5.602 Å, b = 7.635 Å and c = 5.326 Å (Bertaut et al., Solid State Communications, 1967; COD 1008091). The relaxed volume is 0.2% smaller. In the measured cell, the relaxed fractional coordinates put every atom within 0.04 Å of its measured place."], "notes_on_the_results": {"notes": ["Relaxed TbFeO₃: space group Pnma, 20 atoms in the primitive cell, 11.36 Å³ per atom, 7.68 g/cm³", "Neighbours: Tb has 8 O at 2.25 to 2.68 Å [1 more O at 3.18 Å]. Fe has 6 O (2 at 2.00, 2 at 2.01 and 2 at 2.05 Å) [FeO₆ octahedron]. O1 has 2 Fe at 2.00 Å (144° apart) and 2 Tb at 2.25 and 2.31 Å. O2 has 2 Fe at 2.01 and 2.05 Å (145° apart) and 3 Tb (1 at 2.30, 1 at 2.49 and 1 at 2.68 Å). The shortest Tb–Fe distance is 3.08 Å, Tb–Tb 3.72 Å and Fe–Fe 3.81 Å.", "Formation energy: −2.412 eV per atom, from hcp Tb (space group P6_3/mmc), ferromagnetic bcc Fe (space group Im-3m) and O₂ molecules.", "Magnetism: antiferromagnetic, with no net moment. Spins are opposed in all of the Fe–Fe pairs at 3.81 Å and in all at 3.87 Å. The spins form alternating (110) layers, 2.3 Å apart. The pairs that O bridges at over 140° are Fe–O–Fe at 3.81 Å (144°) and 3.87 Å (145°), all opposed. The moments within atomic spheres, whose radii are about 0.4 of each atom's shortest bond and so grow with it, are Fe ±3.55 μB. Tb's 4f moment is left out, since its 4f electrons are held in the core.", "This is the lowest state found from 30 collinear starts. On one structure close to the final one, rougher runs with fewer k-points give the states these energies in meV per Fe, by the share of Fe–Fe pairs that are opposed: this order (all at 3.81 Å and all at 3.87 Å), −246; none at 3.81 Å and all at 3.87 Å, −148; half at 3.81 Å and half at 3.87 Å, −90; none at 3.81 Å and half at 3.87 Å, −65; parallel, 0. With each relaxed and with the full k-points, this state lies 194 meV per Fe below parallel spins. The list leaves out further states, from −56 up. In the list, the states at −148, −65 and 0 are metals.", "Band gap (revPBE+D3): 0.64 eV, direct, at the zone-boundary point k = (0, 0.5, 0.5). Here k is in the reciprocal axes of the conventional cell."]}, "run_times": {"this_calculation": ["The learned potential PET-OMat, first guess at the structure, which DFT may not use (20 atoms): 7 s on 4 vCPUs (AMD EPYC).", "Our DFT code, revPBE+D3 single point, 22 runs (20 atoms): from 11 s (90 k-points, light settings) to 62 s (90 k-points, spin-polarised, light settings) on 4 vCPUs, summing to 12 min.", "Our DFT code, revPBE+D3 single point, 19 runs (spin-polarised): from 13 s (20 atoms, 180 k-points) to 3.4 min (40 atoms, 48 k-points, light settings) on 16 vCPUs, summing to 9.6 min.", "Our DFT code, revPBE+D3 relaxation, 3 runs (20 atoms, spin-polarised): from 62 s (90 k-points, 8 steps) to 2.2 min (180 k-points, 13 steps) on 16 vCPUs (AMD EPYC), summing to 4.8 min.", "Our DFT code, revPBE+D3 single point with band energies, 3 runs (20 atoms, 180 k-points, spin-polarised): from 15 s (bands at 10 k-points) to 60 s (bands at 166 k-points) on 16 vCPUs, summing to 1.7 min.", "s-dftd3, D3 dispersion energies at several volumes (20 atoms): 1 s on 4 vCPUs (Intel Xeon).", "Together these used 5.1 vCPU-hours."]}}